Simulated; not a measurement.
{"formula": "Sr4Zr3O10", "space_group": "I4/mmm", "property": "refractive index and optical absorption", "method": {"name": "r²SCAN by independent particles, moved to HSE06's gap, without excitons, local fields, phonons or spin–orbit coupling", "program": "dft", "known_error": "In our tests on 54 crystals with direct gaps over 1.2 eV, it missed the refractive index measured below the gap by 3% on average, while Abbe numbers were about a quarter too high, and absorption near the edge was often only half the measured."}, "notes": ["The remaining notes are on the crystal's structure and ground state.", "The gap in r²SCAN is typically 20 to 30% too narrow, by our tests."], "caution": "The crystal's structure or ground state is in some doubt; see the notes after the results.", "values": {"refractive_index_at_long_wavelengths": 1.94, "electronic_permittivity": 3.77, "refractive_index_at_589_nm": 1.98, "refractive_index_at_589_nm_by_polarisation": {"across c": 1.97, "along c": 1.99}, "birefringence_at_long_wavelengths": 0.02, "birefringence_at_589_nm": 0.021, "abbe_number": 38, "onset_of_direct_absorption_at_1_per_μm_eV": 5.47, "onset_above_band_gap_eV": 0.7, "onset_of_direct_absorption_at_10_per_μm_eV": 5.84, "direct_absorption_at_589_nm_per_μm": 0, "efficiency_of_an_ideal_solar_cell_0.5_μm_thick_by_direct_absorption_percent": 0.0}, "structure": {"cell": {"a": 4.142, "c": 29.234}, "sites": [["Sr", "4e", 0, 0, 0.2958], ["Sr", "4e", 0, 0, 0.4302], ["Zr", "2a", 0, 0, 0], ["Zr", "4e", 0, 0, 0.1428], ["O", "4c", 0, 0.5, 0], ["O", "4e", 0, 0, 0.071], ["O", "4e", 0, 0, 0.2138], ["O", "8g", 0, 0.5, 0.1413]], "relaxed_in": "r²SCAN", "starting_structure": "a calculated one from the Alexandria database"}, "ground_state": {"method": "r²SCAN", "program": "dft", "energy_above_hull_meV_per_atom": 40, "magnetic_order": "none"}, "notes_on_the_results": {"notes": ["Every transition is moved up by 1.05 eV, which makes the least direct gap 5.09 eV, as in HSE06. The band gap in HSE06 is 4.78 eV, and without phonons nothing is absorbed between the two.", "The transition across r²SCAN's least direct gap, at Γ, is forbidden or nearly so: its Kane energy 2|p|²/m is under 0.01 eV. The first transition at that point whose mean Kane energy is 1 eV or more lies 0.38 eV higher.", "Direct absorption that is under 1 per μm, but can still matter in a thick piece, begins at the least direct gap of 5.09 eV.", "Some polarisation reaches 1 per μm at 5.45 eV, and at 5.58 eV all of them do, a spread of 0.13 eV. By axis, it is first reached at 5.45 eV across c and 5.58 eV along c.", "Up to 12 eV, the mean ε₂, smoothed, has peaks of 6.1 at 8.0 eV, 4.8 at 10.1 eV and 4.7 at 11.6 eV.", "The onsets share the error of HSE06's gap. In our tests on crystals other than halides to which it gave 4 to 6 eV, HSE06 missed 14 measured band gaps by 0.4 eV on average, nearly always too narrow, and 28 edges of absorption by as much, either way.", "The remaining notes are on the crystal's structure and ground state.", "Another structure of this formula, one from the Materials Project in space group Pbca, lies 35 meV per atom below the crystal."]}, "run_times": {"this_property": ["HSE06 single point with band energies (17 atoms, 25 k-points, bands at 4 k-points): 27 s on 16 vCPUs (AMD EPYC).", "r²SCAN single point with independent-particle optics, 2 runs (17 atoms, 81 k-points): 18 s (1 k-point for the optics, 66 empty bands) and 3.5 min (89 empty bands) on 4 vCPUs (AMD EPYC).", "Together these used 23 vCPU-minutes."]}}